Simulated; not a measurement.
{"formula": "Mg4Ni3In8", "space_group": "P-4m2", "property": "orbital make-up of the electronic states", "method": {"name": "r²SCAN, with Löwdin's projections of the states", "program": "our DFT code", "known_error": "In our tests on 61 crystals, our DFT code and VASP agreed within 0.05 eV on a centre and 1 point on a share nine times in ten, but another choice of orbitals often changes a share by 10 to 60% of itself, and typically moves a centre by 0.1 eV, or by 0.3 for an early metal's d and 0.7 for a metal's p."}, "notes": ["Our DFT code projects the states on free atoms' orbitals, made orthogonal by Löwdin's method, and our own script averages over energy, so counts and shares are approximate.", "A shell's centre is the mean energy of the middle 80% of its filled states, over all its element's atoms, and its marks are the means around their 10% and 90% points. Its count includes its share of the bonds, so a formally empty shell has one too.", "Energies are from the Fermi level, and states are counted down to −12 eV, or −17 for In 5s and In 5p. A shell may have gaps between its marks, so its centre is a mean and needn't be a level. Weight in a distant band can pull a mark far out, and the centre too.", "Densities of states are of both spins, and are converged to about 5%, except beside narrow peaks and in dips. Those at the Fermi level are averaged over about 0.1 eV, so beside a steep edge they take in its tail.", "The rest of the states lies in shells that aren't named, such as most elements' outer s, or in no orbital, as between the atoms. Most metals' empty p shells aren't projected on, so their neighbours' counts and shares take in part of that weight.", "These states are calculated without spin–orbit coupling, which would split In 5p."], "structure": {"cell": {"a": 4.373, "c": 16.128}, "sites": [["Mg", "2g", 0, 0.5, 0.1012], ["Mg", "2g", 0, 0.5, 0.5993], ["Ni", "1a", 0, 0, 0], ["Ni", "1b", 0.5, 0.5, 0], ["Ni", "1c", 0.5, 0.5, 0.5], ["In", "2e", 0, 0, 0.2574], ["In", "2f", 0.5, 0.5, 0.2497], ["In", "2g", 0, 0.5, 0.4159], ["In", "2g", 0, 0.5, 0.9109]], "relaxed_in": "r²SCAN", "starting_structure": "a calculated one from the Alexandria database"}, "values": {"filled_shells": {"Ni 3d": {"electrons_per_atom": 9.0, "centre_eV": -1.77, "lower_mark_eV": -2.7, "upper_mark_eV": -0.9}, "In 5s": {"electrons_per_atom": 1.4, "centre_eV": -5.39, "lower_mark_eV": -8.5, "upper_mark_eV": -1.4}, "In 5p": {"electrons_per_atom": 2.3, "centre_eV": -3.25, "lower_mark_eV": -7.2, "upper_mark_eV": -0.6}}, "states_at_the_fermi_level_per_eV_per_atom": 0.45, "mean_states_per_eV_per_atom_in_ranges_from_the_fermi_level": {"−1.5 to 0 eV": 0.67, "−0.3 to 0 eV": 0.47, "0 to 0.3 eV": 0.45, "0 to 1.5 eV": 0.4}, "shares_at_the_fermi_level_percent": {"In 5p": 46, "Ni 3d": 26, "In 5s": 14, "the rest": 13}, "states_at_the_fermi_level_per_eV_per_atom_of_its_element": {"Ni 3d": 0.6, "In 5s": 0.12, "In 5p": 0.39}}, "ground_state": {"method": "r²SCAN", "program": "our DFT code", "energy_above_hull_meV_per_atom": 77, "magnetic_order": "none"}, "notes_on_the_results": {"notes": ["Within 1.5 eV of the Fermi level the density of states, per eV and atom and averaged over about 0.1 eV, is highest (1.78) at the lower end of that range. Within 1.5 eV of the Fermi level it is lowest (0.32) at +1.35 eV."]}, "run_times": {"this_property": ["Our DFT code, r²SCAN single point with density of states (15 atoms, 192 k-points, 900-point k-mesh for the density of states): 52 s on 16 vCPUs (AMD EPYC)."]}}